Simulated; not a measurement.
{"formula": "La3Ag4Si2", "space_group": "C2/m", "property": "surface energy and work function", "of": {"face": "(3 1 -3)", "termination": "La3Ag4Si2, with La3Ag4Si2 at 2.31 Å beneath it as cut"}, "method": {"name": "r²SCAN on a slab", "program": "dft", "known_error": "In our r²SCAN tests, work functions were 0.2 eV too low on average and up to 0.7 (37 faces of 16 crystals), and five elements' mean surface energies within 21% of measurement; compounds' are untested."}, "notes": ["The surface stress is rough: in our test on one face of a metal, it went from 0.8 to 1.9 N/m with the mesh and the thickness.", "The cut breaks 17.0 La–Ag (3.23 to 3.49 Å), 8.5 La–Si (3.27 to 3.34 Å), 4.2 Ag–Si (2.58 to 2.61 Å) and 2.1 Ag–Ag (2.75 to 2.79 Å) bonds per nm², for the two new faces together.", "The slab is bare and stoichiometric. A learned potential (PET-OMat) chose its cut and starting positions, from which r²SCAN relaxed it. A reconstruction may have been missed, and no other thickness was tried."], "structure": {"cell": {"a": 11.333, "b": 4.515, "c": 8.986, "beta": 109}, "sites": [["La", "2a", 0, 0, 0], ["La", "4i", 0.332, 0, 0.3411], ["Ag", "4i", 0.0546, 0, 0.3818], ["Ag", "4i", 0.2853, 0, 0.9375], ["Si", "4i", 0.3937, 0, 0.7226]], "relaxed_in": "r²SCAN", "starting_structure": "a calculated one from the Alexandria database", "slab": {"atoms": 45, "thickness_A": 11.5, "surface_cell": {"a": 8.83, "b": 11.21, "gamma": 107.9}}}, "values": {"surface_energy_J_per_m2": 1.15, "work_function_eV": 3.42, "tensile_surface_stress_averaged_over_directions_N_per_m": 0.6, "outer_atoms_move_out_from_slab_middle_A": {"Ag": {"least": -0.11, "greatest": 0.15}, "La": {"least": -0.3, "greatest": -0.05}, "Si": -0.1}}, "ground_state": {"method": "r²SCAN", "program": "dft", "energy_above_hull_meV_per_atom": 29, "magnetic_order": "none"}, "notes_on_the_results": {"notes": ["Relaxing forms new Ag–Si bonds of 2.68 Å in place of severed ones."]}, "run_times": {"this_property": ["The learned potential PET-OMat, first guess at the structure, which DFT may not use (9 atoms): 16 s on 4 vCPUs (AMD EPYC).", "The learned potential PET-OMat, screening and relaxations of candidate slabs, 3 runs (at most 112 atoms): from 62 s (1 face) to 5.6 min (17 faces) on 16 vCPUs (AMD EPYC), summing to 7.8 min.", "r²SCAN relaxation in a fixed cell, 3 runs (cell with vacuum): from 69 s (45 atoms, 20 k-points, 5 steps) to 2.3 min (36 atoms, 24 k-points, 7 steps) on 16 vCPUs, summing to 4.6 min.", "r²SCAN single point, 6 runs: from 58 s (9 atoms, 1,015 k-points) to 2.8 min (45 atoms, 35 k-points, cell with vacuum) on 16 vCPUs, summing to 8.8 min.", "Together these used 5.7 vCPU-hours.", "These runs were for 3 cuts of its faces together."]}}